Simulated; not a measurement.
{"formula": "HoAlTeO6", "space_group": "P-31c", "property": "band gap", "method": {"name": "HSE06, without phonons or spin–orbit coupling, but for the values that name the coupling", "program": "our DFT code", "known_error": "In our tests on crystals other than halides to which it gave 4 to 6 eV, HSE06 missed 14 measured band gaps by 0.4 eV on average, nearly always too narrow, and 28 edges of absorption by as much, either way."}, "notes": ["HSE06's band edges were sought on its k-mesh, at points where the ground state's bands lie at or near their edges, and where its own levels pointed to a narrower gap. So a place that symmetry doesn't fix is usually taken from those bands, and is only rough.", "Real 4f levels can lie within the gap, and absorb light below it.", "Coordinates of k are in the reciprocal axes of the conventional cell.", "The remaining notes are on the crystal's structure and ground state.", "Ho is calculated as trivalent, with its 4f electrons held in the core, so their moment and levels are left out. Its PAW file is pslibrary's, regenerated with an added f projector that was set by agreement with VASP.", "The ground state's values with spin–orbit coupling are our DFT code's without it, plus the changes that VASP finds in r²SCAN, since our DFT code can't add it with our PAW files that hold 4f electrons in the core."], "caution": "Some of these results are doubtful; see the notes after them.", "structure": {"cell": {"a": 5.01, "c": 9.716}, "sites": [["Ho", "2b", 0, 0, 0], ["Al", "2c", "1/3", "2/3", 0.25], ["Te", "2d", "2/3", "1/3", 0.25], ["O", "12i", 0.002, 0.3653, 0.1414]], "relaxed_in": "r²SCAN", "starting_structure": "a calculated one from the Alexandria database"}, "values": {"band_gap_eV": 5.58, "gap_type": "indirect", "valence_top_at": "near k = (0.21, 0.17, 0.07)", "conduction_bottom_at": "Γ", "least_direct_gap_eV": 5.7, "least_direct_gap_at": "Γ", "band_gap_with_spin_orbit_eV": 5.58, "least_direct_gap_with_spin_orbit_eV": 5.7}, "ground_state": {"method": "r²SCAN", "program": "our DFT code", "energy_above_hull_meV_per_atom": 0, "band_gap_eV": 4.43, "band_gap_with_spin_orbit_eV": 4.43, "magnetic_order_without_4f_moments": "none"}, "notes_on_the_results": {"notes": ["Spin–orbit coupling doesn't change the gap in VASP's r²SCAN on this structure, and so is taken not to change HSE06's. That is only an estimate. The least direct gap with it is estimated in the same way. The coupling can't be added in our DFT code, since our PAW files with 4f electrons in the core are only scalar-relativistic."]}, "run_times": {"this_property": ["Our DFT code, HSE06 single point with band energies (18 atoms, 32 k-points, bands at 1 k-point): 29 s on 16 vCPUs (Intel Xeon)."]}}